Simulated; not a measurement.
{"formula": "Y2CuS4", "space_group": "P2_1/c", "property": "spin–orbit splittings at the band edges", "method": {"name": "r²SCAN with spin–orbit coupling", "program": "dft", "known_error": "In our tests on 11 semiconductors with no atom heavier than tellurium, r²SCAN's split-off energies were typically 5% under the measured ones (in Carrier and Wei, arXiv:cond-mat/0403409), while its gaps are usually too narrow, and its spin splittings have had only one test against measurement (Sakano et al., arXiv:1205.3005)."}, "notes": ["The bands, and so the gap, were made self-consistent with spin–orbit coupling, with no atom moved.", "The crystal has an inversion, which with time reversal keeps every level twofold, so no band's spins are split.", "Coordinates of k are in the reciprocal axes of the conventional cell.", "The remaining notes are on the crystal's structure and ground state.", "r²SCAN puts Cu's and Ag's filled d levels too high, so such a compound's gap is typically 0.6 to 1.1 eV too narrow, and can close."], "caution": "The crystal's structure or ground state is in some doubt; see the notes after the results.", "values": {"r²SCAN_gap_without_the_coupling_eV": 1.97, "r²SCAN_gap_with_the_coupling_eV": 1.96, "valence_top_at": "near k = (0.25, 0, −0.08)", "conduction_bottom_at": "near k = (0.42, 0, −0.46)", "valence_spin_splitting_meV": 0, "valence_spin_splitting_coefficient_α_eV_Å": 0, "conduction_spin_splitting_meV": 0, "conduction_spin_splitting_coefficient_α_eV_Å": 0}, "structure": {"cell": {"a": 7.491, "b": 7.119, "c": 10.806, "beta": 105.92}, "sites": [["Y", "4e", 0.043, 0.1312, 0.3271], ["Y", "4e", 0.4335, 0.1891, 0.133], ["Cu", "4e", 0.2104, 0.6636, 0.5021], ["S", "4e", 0.0623, 0.2025, 0.5933], ["S", "4e", 0.2578, 0.6122, 0.7147], ["S", "4e", 0.2921, 0.0654, 0.8819], ["S", "4e", 0.3775, 0.5381, 0.0244]], "relaxed_in": "r²SCAN", "starting_structure": "a guess, made by putting other elements into another crystal's structure, and relaxing or resizing it with learned potentials"}, "ground_state": {"method": "r²SCAN", "program": "dft", "energy_above_hull_meV_per_atom": 60, "magnetic_order": "none"}, "notes_on_the_results": {"notes": ["Without the coupling, neither edge is a threefold level that lies clear of the other bands, so no split-off energy is given.", "The remaining notes are on the crystal's structure and ground state.", "The crystal's relaxation moved far from the starting structure."]}, "run_times": {"this_property": ["r²SCAN+SOC single point with band energies (28 atoms, 18 k-points, with a search for the band edges over many further k-points): 27 s on 16 vCPUs (AMD EPYC)."]}}